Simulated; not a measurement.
{"formula": "RhCu5", "space_group": "C2/m", "property": "plasma frequency and Fermi velocity", "method": {"name": "r²SCAN", "program": "The DFT code and BoltzTraP2 26.3.1", "known_error": "In our tests on 28 metals, its plasma frequencies missed the measured ones by 13% in the median and were mostly too high, most of all in the magnets Fe and FeSn, at 1.7 and 2.6 times the measured."}, "notes": ["BoltzTraP2 interpolated the bands from 853 irreducible k-points. The sums over the Fermi surface are at 300 K, without spin–orbit coupling. The plasma frequency is Drude's, unscreened. All electrons are taken to have one mean free path λ, which isn't calculated. Correlations that make electrons heavier are left out."], "structure": {"cell": {"a": 7.998, "b": 3.654, "c": 5.119, "beta": 107.07}, "sites": [["Rh", "2a", 0, 0, 0], ["Cu", "2c", 0, 0, 0.5], ["Cu", "4i", 0.3301, 0, 0.6623], ["Cu", "4i", 0.3342, 0, 0.1722]], "relaxed_in": "r²SCAN", "starting_structure": "a calculated one from the Alexandria database"}, "values": {"plasma_frequency_eV": 4.78, "rms_fermi_velocity_1e5_m_per_s": 5.14, "resistivity_times_mean_free_path_1e-16_ohm_m2": 11.7, "lowest_plasma_frequency_eV": 4.43, "highest_plasma_frequency_eV": 5.39, "resistivity_times_mean_free_path_along_best_axis_1e-16_ohm_m2": 9.55, "resistivity_times_mean_free_path_along_worst_axis_1e-16_ohm_m2": 13.4}, "ground_state": {"method": "r²SCAN", "program": "dft", "energy_above_hull_meV_per_atom": 15, "magnetic_order": "none"}, "notes_on_the_results": {"notes": ["The plasma frequency is 5.39 eV normal to the ab plane, 4.48 along b and 4.43 along a, with a root mean square of 4.78. On their own k-mesh, these sums have 0.39 states per eV and atom at the Fermi level.", "The resistivity times λ is 9.55 × 10⁻¹⁶ Ω m² normal to the ab plane, 13.1 along b and 13.4 along a, with a harmonic mean of 11.7."]}, "run_times": {"this_property": ["r²SCAN single point with band energies (6 atoms, 672 k-points, bands at 262 k-points): 25 s on 4 vCPUs (AMD EPYC).", "r²SCAN single point with band energies, 2 runs (6 atoms, 672 k-points): 9 s (bands at 320 k-points) and 11 s (bands at 853 k-points) on 16 vCPUs (AMD EPYC).", "BoltzTraP2, band interpolation and Boltzmann transport, 2 runs (6 atoms, 5 bands): 7 s (262 irreducible k-points) and 8 s (853 irreducible k-points) on 4 vCPUs (AMD EPYC).", "Together these used 8.0 vCPU-minutes."]}}